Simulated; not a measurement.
{"material": "amorphous SiO₂/largely crystalline HfO₂ with an oxide layer of 75% Gd and 25% Li", "family": "dipole layers between amorphous silica and largely crystalline hafnia", "design": {"dopant": "Gd", "codopant": "Li", "share": 25}, "added_cations_1e14_per_cm2": {"Gd": 5.44, "Li": 1.81}, "method": "Learned potentials made this structure. NEP89 quenched the two films, and PET-MAD relaxed them, and then, with every mass set to 25 u, melted the middle of the stack at 5000 K, held it at 3200 K for 4.5 ps, cooled it to 1400 K in 9 ps and then to 100 K, and relaxed it. r²SCAN in VASP at 420 eV (PAW, Γ point, dipole correction) then relaxed it for up to 12 steps, towards 0.12 eV/Å. Atoms tagged 0 stayed where the potentials put them, and those tagged 2 moved as one body. A threshold shift is the vacuum step of a blank, which is the same stack with a layer of HfO₂, less this stack's. The learned potential is poor for open 4f shells, so it melted Y in place of Gd, and only the DFT relaxation tells the two apart. There Gd is trivalent, with its 4f electrons held in the core, so their levels are left out of the gap. Our DFT code has no PAW file of Eu, Gd or Yb with 4f in the core, so VASP calculated these cells. The undoped ones are our DFT code's.", "check_against_measurements": "This method missed its check: for six elements, differences between mean shifts were 0.32 V off, where 0.25 was allowed and predicting no change gives 0.44. That supports a large change's direction, and not its size. The other quantities are unchecked. Measured with Gd alone, in other stacks: about −0.35 V from a cap of unknown dose, though +0.11 V without the gate's silicon overlayer (Caraveo-Frescas et al., Applied Physics Letters, 2012). No measured shift was compared for Li.", "limits": "There is no silicon channel, gate metal or fixed charge, and the layer was put at the interface by hand. The potentials have no explicit long-range electrostatics. PET-MAD's energies favour large dipoles more than r²SCAN's do, so it probably exaggerates differences between layers. The slab's free faces can set its gap. The melt's height is fixed by an assumed volume for each oxide, which the added thickness mostly repeats.", "note": "This is one small glass. Its step scatters from glass to glass by 0.6 to 1.2 V, depending on the layer, so only the mean of many is a prediction. A state's shares are of its weight inside VASP's PAW spheres, and another division would give other shares.", "zero_of_the_shifts": "The blank only adds HfO₂ to HfO₂, which should shift nothing, yet its vacuum step lies 0.26 ± 0.05 V from that of the stack with no layer, for an unknown cause. So the zero of these shifts is unsure by about that much, and those from the blank were mostly more negative than the measured ones.", "threshold_shift_of_all_cells_V": {"mean": -0.629, "standard_error": 0.085, "cells": 126, "mean_from_the_stack_with_no_layer": -0.366}, "r2SCAN": {"vacuum_step_hafnia_less_silica_eV": -0.679, "slab_gap_eV": 3.902, "highest_filled_state_shares": {"O": 0.95, "Si": 0.01, "Hf": 0.0, "Gd": 0.04, "Li": 0.0}, "lowest_empty_state_shares": {"O": 0.16, "Si": 0.0, "Hf": 0.84, "Gd": 0.01, "Li": 0.0}, "threshold_shift_V": -0.929, "largest_force_left_eV_per_angstrom": 0.173, "dopants": {"Gd": {"effective_coordination_number": 5.01, "oxygen_bond_angstrom": 2.286, "share_of_its_oxygens_on_Si": 0.52, "share_of_its_oxygens_on_Hf": 0.52}, "Li": {"effective_coordination_number": 3.52, "oxygen_bond_angstrom": 2.041, "share_of_its_oxygens_on_Si": 0.38, "share_of_its_oxygens_on_Hf": 0.5}}, "Si_O_Si_bridges": 40, "oxygens_on_one_Si": 15, "O_O_bonds": 0}, "structure_from_the_learned_potentials": {"cell_angstrom": [10.5, 10.5, 29.0], "elements": "O O O Si O Si O Si O O O Si Si O Si O Si O O Si O O O Si Si O O O Si Si O Si O Si O Si O Si O Si O O Si O Si O O O O Si O O O O O O O O O O Si O Si O Si O O O O O Si O Hf Hf O Hf O O O O O O Hf O Hf Hf O Hf O Hf O O O O O Hf Hf Hf O O Hf O Hf O O O O Hf Hf O O O Hf O O O Hf O O Hf O O O Hf O O O O O O Hf O Hf O O O Hf O O Hf O O Hf O O O Gd Li O Gd Gd Gd O Li O Gd O O O O Gd O", "tags": "111010011010001111101001000000111001010101100100101101010011110010001110222112122122121111221112111212121121212122121122212221212111212212121221111111111111111111", "positions_angstrom": [[2.609, 5.858, 10.07], [4.522, 0.461, 9.934], [6.36, 8.037, 10.108], [3.048, 6.274, 8.594], [6.689, 4.912, 12.385], [3.704, 4.766, 6.129], [3.866, 1.414, 7.639], [6.221, 8.911, 11.443], [10.083, 9.877, 10.096], [5.513, 8.206, 5.514], [7.509, 2.576, 13.485], [8.765, 9.824, 6.447], [5.03, 0.634, 8.456], [2.208, 0.648, 5.69], [3.516, 10.267, 10.994], [6.98, 7.732, 20.085], [5.612, 7.01, 9.142], [6.5, 8.082, 12.803], [8.706, 1.543, 9.959], [8.962, 6.721, 6.638], [2.697, 4.484, 12.28], [8.94, 5.704, 7.918], [10.147, 10.12, 5.602], [2.096, 5.813, 11.629], [7.987, 1.631, 8.433], [7.657, 6.452, 5.667], [0.04, 3.918, 9.075], [5.44, 9.821, 7.565], [5.764, 9.775, 5.958], [8.961, 4.293, 8.714], [4.904, 2.995, 13.602], [9.752, 10.204, 13.789], [1.017, 1.413, 9.206], [3.611, 1.467, 6.039], [2.461, 5.691, 5.526], [0.65, 3.744, 15.04], [8.666, 0.412, 7.637], [8.9, 0.187, 10.93], [1.766, 6.825, 7.773], [0.978, 10.259, 9.281], [6.324, 6.992, 7.712], [8.094, 4.456, 10.067], [6.243, 3.301, 12.802], [6.371, 1.542, 8.506], [6.106, 6.777, 6.106], [8.54, 6.757, 13.971], [8.414, 3.063, 7.784], [5.112, 5.533, 5.703], [2.258, 9.683, 10.096], [1.471, 6.856, 6.164], [5.711, 5.547, 9.862], [0.454, 5.823, 11.647], [4.819, 0.511, 5.362], [2.698, 0.108, 15.25], [8.879, 8.308, 7.043], [7.425, 10.011, 11.166], [3.632, 4.993, 7.749], [3.628, 3.132, 5.716], [2.401, 7.13, 12.604], [9.462, 0.522, 12.414], [7.483, 7.938, 14.052], [10.29, 4.809, 14.204], [1.202, 9.896, 6.109], [1.726, 8.403, 5.629], [6.611, 4.549, 10.787], [1.096, 9.805, 7.713], [4.09, 7.516, 8.792], [7.354, 10.024, 5.63], [0.596, 2.781, 11.53], [6.061, 3.035, 11.113], [0.439, 2.662, 10.01], [10.402, 6.494, 5.896], [4.133, 9.434, 23.204], [9.39, 9.43, 23.216], [5.28, 0.682, 23.638], [2.96, 9.45, 19.303], [1.544, 4.204, 19.951], [0.354, 2.43, 21.819], [4.212, 7.621, 19.225], [5.605, 5.933, 21.819], [5.276, 4.184, 23.633], [6.937, 6.333, 17.831], [4.129, 5.931, 23.203], [8.136, 2.43, 21.633], [5.289, 7.628, 17.344], [1.471, 0.682, 22.101], [0.488, 9.213, 13.627], [0.408, 3.943, 18.268], [1.014, 2.275, 14.502], [8.048, 6.124, 19.471], [0.356, 9.431, 21.821], [8.131, 5.933, 21.632], [9.491, 7.777, 19.518], [1.84, 0.626, 20.015], [7.144, 4.314, 19.959], [1.466, 7.68, 22.097], [7.762, 2.493, 19.488], [2.846, 6.043, 16.039], [4.283, 5.782, 17.5], [2.84, 0.686, 23.576], [5.817, 0.405, 17.953], [0.033, 7.676, 23.631], [3.203, 5.849, 19.411], [5.275, 7.682, 23.634], [1.521, 7.298, 15.34], [6.821, 0.457, 16.141], [8.094, 0.682, 23.594], [8.302, 9.541, 16.381], [4.13, 2.431, 23.206], [6.568, 2.351, 17.92], [2.879, 5.928, 21.614], [1.726, 7.675, 19.897], [1.467, 4.18, 22.098], [2.884, 9.442, 21.616], [4.629, 9.245, 11.693], [5.611, 9.434, 21.824], [8.199, 9.325, 19.556], [9.136, 10.308, 18.058], [2.836, 4.183, 23.572], [9.388, 2.427, 23.216], [0.351, 5.928, 21.816], [1.712, 5.926, 17.827], [8.09, 7.682, 23.589], [6.721, 4.182, 22.115], [0.033, 4.178, 23.633], [1.859, 2.515, 17.826], [2.883, 2.429, 21.615], [9.579, 2.711, 18.953], [2.837, 7.684, 23.566], [9.543, 7.917, 16.668], [0.45, 7.626, 18.121], [9.663, 0.445, 15.283], [9.385, 5.928, 23.215], [4.254, 0.901, 19.178], [8.09, 4.181, 23.589], [8.14, 9.439, 21.633], [2.982, 2.395, 19.527], [0.037, 0.679, 23.636], [6.923, 7.927, 15.593], [6.725, 0.683, 22.118], [4.37, 9.499, 17.613], [5.61, 2.432, 21.825], [6.72, 7.683, 22.116], [4.102, 4.071, 19.515], [7.154, 4.271, 16.012], [9.591, 5.556, 18.211], [8.448, 5.853, 16.089], [10.13, 4.246, 12.303], [2.948, 0.606, 12.201], [2.83, 2.583, 13.156], [7.833, 2.381, 15.552], [2.84, 8.838, 14.154], [6.889, 9.106, 17.962], [5.919, 4.434, 17.518], [1.533, 9.307, 17.847], [1.21, 0.801, 16.419], [6.998, 0.582, 19.883], [2.161, 4.338, 15.331], [10.176, 3.504, 16.357], [8.352, 9.344, 14.109], [0.235, 6.925, 13.481], [4.181, 7.52, 15.587]]}, "structure_after_r2SCAN": {"cell_angstrom": [10.5, 10.5, 29.0], "elements": "O O O Si O Si O Si O O O Si Si O Si O Si O O Si O O O Si Si O O O Si Si O Si O Si O Si O Si O Si O O Si O Si O O O O Si O O O O O O O O O O Si O Si O Si O O O O O Si O Hf Hf O Hf O O O O O O Hf O Hf Hf O Hf O Hf O O O O O Hf Hf Hf O O Hf O Hf O O O O Hf Hf O O O Hf O O O Hf O O Hf O O O Hf O O O O O O Hf O Hf O O O Hf O O Hf O O Hf O O O Gd Li O Gd Gd Gd O Li O Gd O O O O Gd O", "tags": "111010011010001111101001000000111001010101100100101101010011110010001110222112122122121111221112111212121121212122121122212221212111212212121221111111111111111111", "positions_angstrom": [[2.661, 5.881, 10.098], [4.479, 0.515, 9.928], [6.493, 7.937, 10.057], [3.048, 6.274, 8.594], [6.656, 4.952, 12.331], [3.704, 4.766, 6.129], [3.866, 1.414, 7.639], [6.292, 8.884, 11.326], [10.056, 9.847, 9.985], [5.513, 8.206, 5.514], [7.76, 2.682, 13.29], [8.765, 9.824, 6.447], [5.03, 0.634, 8.456], [2.208, 0.648, 5.69], [3.548, 10.171, 10.937], [7.443, 7.941, 19.826], [5.612, 6.977, 9.132], [6.549, 8.196, 12.75], [8.718, 1.569, 9.927], [8.962, 6.721, 6.638], [2.923, 4.336, 12.205], [8.94, 5.704, 7.918], [10.147, 10.12, 5.602], [2.288, 5.714, 11.703], [7.987, 1.631, 8.433], [7.657, 6.452, 5.667], [0.04, 3.918, 9.075], [5.44, 9.821, 7.565], [5.764, 9.775, 5.958], [8.961, 4.293, 8.714], [5.14, 2.918, 13.693], [9.958, 10.293, 13.612], [1.039, 1.411, 9.232], [3.611, 1.467, 6.039], [2.461, 5.691, 5.526], [0.784, 3.838, 14.947], [8.666, 0.412, 7.637], [8.92, 0.197, 10.833], [1.766, 6.825, 7.773], [0.976, 10.256, 9.262], [6.324, 6.992, 7.712], [8.075, 4.467, 10.046], [6.377, 3.317, 12.771], [6.371, 1.542, 8.506], [6.106, 6.777, 6.106], [8.665, 6.822, 13.684], [8.414, 3.063, 7.784], [5.112, 5.533, 5.703], [2.24, 9.665, 10.092], [1.471, 6.856, 6.164], [5.662, 5.5, 9.812], [0.65, 5.792, 11.769], [4.819, 0.511, 5.362], [2.813, 0.479, 15.098], [8.879, 8.308, 7.043], [7.45, 10.023, 11.05], [3.632, 4.993, 7.749], [3.628, 3.132, 5.716], [2.648, 6.955, 12.794], [9.587, 0.561, 12.248], [7.658, 8.024, 13.872], [10.293, 4.937, 14.299], [1.202, 9.896, 6.109], [1.726, 8.403, 5.629], [6.583, 4.54, 10.748], [1.096, 9.805, 7.713], [4.09, 7.516, 8.792], [7.354, 10.024, 5.63], [0.62, 2.826, 11.528], [6.081, 3.018, 11.102], [0.479, 2.684, 10.015], [10.402, 6.494, 5.896], [4.572, 9.636, 22.913], [9.829, 9.631, 22.925], [5.719, 0.883, 23.347], [3.293, 9.607, 19.043], [1.97, 4.403, 19.704], [0.792, 2.631, 21.529], [4.605, 7.772, 18.976], [6.044, 6.135, 21.528], [5.715, 4.386, 23.342], [7.244, 6.501, 17.643], [4.568, 6.132, 22.913], [8.575, 2.631, 21.342], [5.616, 7.817, 17.119], [1.91, 0.883, 21.811], [0.725, 9.327, 13.48], [0.81, 4.169, 18.048], [1.091, 2.424, 14.289], [8.458, 6.324, 19.187], [0.795, 9.633, 21.53], [8.57, 6.135, 21.342], [9.892, 7.974, 19.058], [2.241, 0.812, 19.716], [7.567, 4.497, 19.684], [1.905, 7.882, 21.807], [8.212, 2.686, 19.245], [3.192, 6.202, 15.764], [4.607, 5.98, 17.184], [3.279, 0.888, 23.286], [6.202, 0.587, 17.764], [0.472, 7.877, 23.34], [3.571, 6.041, 19.143], [5.714, 7.883, 23.344], [1.735, 7.508, 15.519], [7.041, 0.544, 15.891], [8.533, 0.883, 23.304], [8.558, 9.668, 16.135], [4.569, 2.632, 22.915], [7.068, 2.468, 17.652], [3.318, 6.129, 21.324], [2.128, 7.869, 19.576], [1.906, 4.381, 21.808], [3.324, 9.644, 21.326], [4.678, 9.105, 11.467], [6.05, 9.636, 21.534], [8.649, 9.509, 19.278], [9.498, 10.548, 17.72], [3.275, 4.384, 23.282], [9.827, 2.629, 22.925], [0.79, 6.13, 21.525], [2.1, 6.036, 17.602], [8.529, 7.884, 23.299], [7.16, 4.384, 21.824], [0.472, 4.38, 23.343], [2.224, 2.738, 17.594], [3.322, 2.631, 21.324], [10.056, 2.958, 18.888], [3.276, 7.885, 23.276], [9.81, 8.088, 16.316], [0.865, 7.775, 17.613], [9.854, 0.556, 15.063], [9.824, 6.129, 22.924], [4.672, 1.171, 18.919], [8.529, 4.382, 23.298], [8.579, 9.641, 21.343], [3.388, 2.613, 19.25], [0.476, 0.88, 23.346], [7.159, 8.032, 15.426], [7.164, 0.884, 21.828], [4.729, 9.681, 17.434], [6.049, 2.633, 21.535], [7.159, 7.884, 21.825], [4.505, 4.271, 19.161], [7.267, 4.405, 15.773], [9.941, 5.711, 17.873], [8.632, 5.947, 15.845], [10.14, 4.282, 12.344], [3.096, 0.387, 12.28], [3.052, 2.442, 13.23], [8.076, 2.498, 15.406], [3.06, 9.167, 14.075], [7.262, 9.282, 17.753], [6.148, 4.606, 17.394], [1.866, 9.513, 17.584], [1.268, 1.011, 16.432], [7.435, 0.773, 19.634], [2.25, 4.528, 15.204], [10.415, 3.404, 16.297], [8.582, 9.39, 13.904], [0.447, 7.026, 13.539], [4.418, 7.787, 15.391]]}, "run_times": ["melt and quench of 2 cells with the learned potential PET-MAD, 64 runs (162 atoms): 2,185 to 7,418 s each on 4 vCPUs (AMD EPYC, Intel Xeon).", "r²SCAN relaxation in VASP, 126 runs (162 atoms): 1,263 to 5,955 s each on 16 vCPUs (AMD EPYC, Intel Xeon).", "HSE06 single point in VASP, 4 runs (162 atoms): 1,555 to 2,656 s each on 16 vCPUs (AMD EPYC)."]}